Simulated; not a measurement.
{"formula": "TlAgMg2F6", "space_group": "Fm-3m", "property": "refractive index and optical absorption", "method": {"name": "r²SCAN by independent particles, moved to HSE06's gap, without excitons, local fields, phonons or spin–orbit coupling", "program": "dft", "known_error": "In our tests on 54 crystals with direct gaps over 1.2 eV, it missed the refractive index measured below the gap by 3% on average, while Abbe numbers were about a quarter too high, and absorption near the edge was often only half the measured."}, "notes": ["The onsets share the error of HSE06's gap. In our tests on 80 compounds of Cu or Ag, HSE06 missed the measured gap by 0.35 eV on average, and was usually too narrow.", "In our tests on five halides of Tl or Pb, HSE06's gap with the coupling was 0.4 to 1.0 eV narrower than the measured one.", "The remaining notes are on the crystal's structure and ground state.", "r²SCAN puts Cu's and Ag's filled d levels too high, so such a compound's gap is typically 1 to 2 eV too narrow, and can close."], "structure": {"cell": {"a": 7.997}, "sites": [["Tl", "4a", 0, 0, 0], ["Ag", "4b", 0.5, 0.5, 0.5], ["Mg", "8c", 0.25, 0.25, 0.25], ["F", "24d", 0, 0.25, 0.25]], "relaxed_in": "r²SCAN", "starting_structure": "a calculated one, made by putting other elements into a structure from the Materials Project or the Crystallography Open Database and relaxing it with the learned potential PET-OMat"}, "values": {"refractive_index_at_long_wavelengths": 1.69, "electronic_permittivity": 2.87, "refractive_index_at_589_nm": 1.72, "abbe_number": 36, "onset_of_direct_absorption_at_1_per_μm_eV": 5.13, "onset_above_band_gap_eV": 1.13, "onset_of_direct_absorption_at_10_per_μm_eV": 5.14, "direct_absorption_at_589_nm_per_μm": 0, "efficiency_of_an_ideal_solar_cell_0.5_μm_thick_by_direct_absorption_percent": 0.0}, "ground_state": {"method": "r²SCAN", "program": "dft", "energy_above_hull_meV_per_atom": 19, "magnetic_order": "none"}, "notes_on_the_results": {"notes": ["Every transition is moved up by 0.85 eV, which makes the least direct gap 5.13 eV, as in HSE06. The band gap in HSE06 is 4.00 eV, and without phonons nothing is absorbed between the two.", "The transition across r²SCAN's least direct gap, at L, is allowed: its Kane energy 2|p|²/m is 1.63 eV, as a mean over polarisations.", "Up to 12 eV, the mean ε₂, smoothed by 0.1 eV, has peaks of 3.1 at 5.3 eV, 3.1 at 8.2 eV and 2.9 at 11.1 eV."]}, "run_times": {"this_property": ["HSE06 single point (10 atoms, 4×4×4 k-mesh): 7 s on 16 vCPUs (Intel Xeon).", "r²SCAN single point with independent-particle optics (10 atoms, 5×5×5 k-mesh, 76 bands, k·p interpolation between the k-points): 15 s on 4 vCPUs (Intel Xeon).", "r²SCAN single point with independent-particle optics (10 atoms, 5×5×5 k-mesh, 1 k-point for the optics, 18 empty bands): 8 s on 4 vCPUs (Intel Xeon).", "Together these used 3.4 vCPU-minutes."]}}